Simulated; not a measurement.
{"formula": "Hf2MnNi9", "space_group": "P4/mmm", "property": "electric field gradients and quadrupole couplings", "method": {"name": "r²SCAN", "program": "our DFT code", "known_error": "In our tests on 74 crystals, none a known magnet or with a U, 83 quadrupole couplings lay typically 10% from the measured ones, but small ones can be far off, and in four salts with nearly degenerate d orbitals Fe's Mössbauer splittings were mostly 1.6 to 3 times too large."}, "notes": ["The gradients are for atoms at rest. Vzz is the tensor's principal value of largest size. A coupling is the size of eQVzz/h, for the isotope's tabulated quadrupole moment Q (Stone, IAEA, INDC(NDS)-0833, 2021). A site's number counts its element's sites in the structure's order.", "Spin–orbit coupling is left out, which can move the gradients at and beside Hf. In our tests it moved some heavy elements' by next to nothing, and Bi's in Bi₂Se₃ by over half.", "The gradient at Ni1, Ni2, Ni3 and Ni4 is less sure than the known error says. In our repeats of gradients over 0.3 × 10²¹ V/m² that passed our other checks, our DFT code's and VASP's sizes differed by over a quarter at 17 of 48 sites of Ni and 12 of 44 of Ir, against 4% of all others.", "The gradients are those of the magnetic state, whose order, uneven filling of the orbitals or slight distortion can give a site a gradient or an asymmetry that the structure's symmetry forbids. Where it makes a site's atoms differ, the largest is given. An NQR line leaves out the hyperfine field of that order, which would split it.", "The remaining notes are on the crystal's structure and ground state.", "r²SCAN can give a metal moments that are too large, or that the real one lacks, and can choose the wrong order."], "caution": "Some of these results are doubtful; see the notes after them.", "structure": {"cell": {"a": 3.659, "c": 10.904}, "sites": [["Hf", "2g", 0, 0, 0.3277], ["Mn", "1a", 0, 0, 0], ["Ni", "1c", 0.5, 0.5, 0], ["Ni", "2e", 0, 0.5, 0.5], ["Ni", "2h", 0.5, 0.5, 0.3307], ["Ni", "4i", 0, 0.5, 0.1579]], "relaxed_in": "r²SCAN", "starting_structure": "a calculated one from the Alexandria database"}, "values": {"sites": {"Hf": {"Vzz_1e21_V_per_m2": 0.51, "asymmetry": 0.0, "isotope": "177Hf", "quadrupole_coupling_size_MHz": 41.5, "highest_NQR_line_MHz": 8.9}, "Mn": {"Vzz_1e21_V_per_m2": -0.31, "asymmetry": 0.0, "Vzz_axis": "along c", "isotope": "55Mn", "quadrupole_coupling_size_MHz": 2.51, "highest_NQR_line_MHz": 0.753}, "Ni1": {"Vzz_1e21_V_per_m2": 3.08, "asymmetry": 0.0, "isotope": "61Ni", "quadrupole_coupling_size_MHz": 12.1, "highest_NQR_line_MHz": 6.03}, "Ni2": {"Vzz_1e21_V_per_m2": -3.12, "asymmetry": 0.24, "isotope": "61Ni", "quadrupole_coupling_size_MHz": 12.2, "highest_NQR_line_MHz": 6.17}, "Ni3": {"Vzz_1e21_V_per_m2": -3.97, "asymmetry": 0.0, "isotope": "61Ni", "quadrupole_coupling_size_MHz": 15.5, "highest_NQR_line_MHz": 7.77}, "Ni4": {"Vzz_1e21_V_per_m2": -0.53, "asymmetry": 0.89, "isotope": "61Ni", "quadrupole_coupling_size_MHz": 2.06, "highest_NQR_line_MHz": 1.16}}}, "ground_state": {"method": "r²SCAN", "program": "our DFT code", "energy_above_hull_meV_per_atom": 38, "magnetic_order": "ferromagnetic", "kind_of_order_is_decided_in_this_method": false}, "notes_on_the_results": {"notes": ["At Mn, a coarser mesh of k-points changes the gradient by 9%.", "By Löwdin's projections, Mn's d orbitals hold 5.65 electrons, and dxy + dx²−y² − (dxz + dyz)/2 − dz² is −0.01, with z along the axis of Vzz. These counts move charge from anions to cations, so they compare only between sites with like neighbours, and to about 0.03 electron. A positive imbalance makes Vzz more positive, but uneven p orbitals, which aren't counted, often outweigh it.", "At Hf, Ni1, Ni2, Ni3 and Ni4, a coarser mesh of k-points may change the gradient by up to a quarter, or by 0.04 × 10²¹ V/m² where it is small.", "Where the asymmetry is near 1, Vzz's sign and axis say little.", "The remaining notes are on the crystal's structure and ground state.", "The magnetic order is undecided, since the lowest states are too close to rank with confidence."]}, "run_times": {"this_property": ["Our DFT code, r²SCAN single point with electric field gradients, 2 runs (12 atoms, spin-polarised): 47 s (588 k-points) and 74 s (1,296 k-points) on 16 vCPUs (AMD EPYC).", "Our DFT code, r²SCAN single point (12 atoms, 784 k-points, spin-polarised): 65 s on 16 vCPUs (AMD EPYC).", "Together these used 50 vCPU-minutes."]}}